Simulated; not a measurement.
{"what": "The passage of one Co atom through graphene with a four-atom hole (one C and its three neighbours).", "series": ["Metals through graphene with a four-atom hole (one C and its three neighbours) (the metal changes)", "Co through openings in graphene (the opening changes)"], "method": "Plane-wave PAW DFT in our DFT code, with a smooth cutoff about 510 eV, Gaussian smearing of 0.05 eV, a dipole correction and a search for lower electronic states at each minimum and top. Structures, and every value that names no other method, are from r²SCAN+rVV10 on a shifted 2×2 k-mesh, at its own lattice constant. The values of HSE06+rVV10, rev-vdW-DF2, RPBE are single points at those structures, and not their own minima or saddles. HSE06's rVV10 has our DFT code's own fitted damping. RPBE has no dispersion. Each value under energies includes the change that r²SCAN+rVV10 gave on a shifted 4×4 k-mesh. The periodic cell is neutral, with one guest, and the sheet free-standing, with no substrate, metal film or field. Energies are static, with no zero-point or thermal terms, and with collinear spin and no spin–orbit coupling.", "search": "The learned potential PET-MAD-S 1.6 proposed the structures: it dropped the atom on up to ten spots of each face (or of one, where they're alike) and put it at 16 random places in the sheet, all within 3.0 Å of the defect's middle. The minima and tops given here were then relaxed in r²SCAN+rVV10, with every atom free and the cell fixed, the tops by a climbing elastic band. The atom was also dropped into the widest channel in r²SCAN+rVV10 itself. The path is the lowest over all those hops, which may be joined through copies by symmetry. Hops that looked far lower than the highest weren't climbed. No path was tried on which the atom stays behind in place of one of the sheet's, so a lower route may exist.", "lab_check": "The barriers are unchecked, as we found no measured one for a metal's passage through a known opening. Against related measurements, mostly on supported sheets or bulk crystals, r²SCAN+rVV10 missed two of our marks. Taking a top under the free atom's energy plus 0.3 eV as passable, it gave 4 of 5 reported outcomes (3 of them inferred with DFT's help), but not the only one that was blocked, Au at bilayer silica. For K on graphene it gave a binding 46% (0.46 eV) stronger, and a height just over 7% lower, than those on graphite, against marks of 25% and 7%. It met our marks on 6 bond lengths in graphene's holes (1.2% off on average; 4 are EXAFS fits of N-doped carbon powders) and on adatoms' sites and magnetism (5 of 6 right, but not Co's site).", "known_errors": "The search can miss a lower path or minimum. A second one, with other random starts and twice the effort, moved 5 of 58 random cases' barriers by over 0.1 eV: one down by 0.4 eV (53%), and four up by 8 to 14%. Another learned potential led DFT to a barrier over 0.1 eV lower in 2 of 27 (by 4 to 5%), and to such a deeper minimum in 1 of 28 (by 7% of its binding). Cells about twice as large moved 10 barriers by 0.05 eV on average (1.5% of their mean, but 45% of the smallest), and their binding energies by up to 7%, though the cases that depend most on the k-mesh weren't among them. In 4 cases VASP, on the same structures, differed by up to 0.02 eV in the barrier (at most 8%) and up to 0.13 eV in the binding energy (29% of that one).", "definitions": "A minimum counts if the guest has pulled none of the sheet's atoms from its place and lies within 3.8 Å of the defect's axis, or else only where no other was found. A landing is the lowest such one that an atom dropped from that side relaxed into, which can lie within the sheet, or at which the proposed paths stopped at over 0.5 Å from the middle on that side, if the way from there has the same top. A barrier is the path's top over that landing, so it leaves out the energy to get away again afterwards. The binding energy is the free atom's and the empty sheet's, less that of the deepest minimum that counts, which needn't lie on the path. A height is over the sheet's middle plane, as that lies about the atom. The solid metal is hcp Co.", "empty_sheet": {"cell": "C68", "unstrained_lattice_constant_A": 2.455, "faces_are_alike": true, "widest_straight_channel_radius_to_the_nuclei_A": 2.25, "buckling_A": 0.0, "cell_moment_muB": {"r²SCAN+rVV10": 1.0, "HSE06+rVV10": 1.0, "rev-vdW-DF2": 0.0, "RPBE": 0.0}, "about_the_moments": "On the finer k-mesh r²SCAN+rVV10 gives the cell 1.22 μB, so these moments, and the splitting of any levels, come partly from the coarser one.", "work_function_of_the_upper_face_eV": 4.84, "about": "This is the lowest form that was found from starts near the plain cut. One whose atoms have hopped to other sites could be lower.", "largest_move_as_the_opening_relaxed_A": 0.43}, "free_atom_moment_muB": {"r²SCAN+rVV10": 3.0, "HSE06+rVV10": 3.0, "rev-vdW-DF2": 3.0, "RPBE": 3.0}, "outcome": "From above the atom relaxes as far as it does from below, so no barrier was found on the way in. What holds it back is the depth of its minimum. Another drop stopped further out, at a height of 0.6 Å and 0.3 eV higher in r²SCAN+rVV10, and the hop in from there wasn't climbed. In r²SCAN+rVV10 the opening holds the atom 3.1 eV more tightly than the perfect sheet does, so getting away costs more than passing.", "energies": {"barrier_from_above_eV": {"r²SCAN+rVV10": 0.0}, "binding_energy_eV": {"r²SCAN+rVV10": 3.94, "HSE06+rVV10": 3.19, "rev-vdW-DF2": 3.88, "RPBE": 2.83}, "deepest_minimum_over_the_solid_metal_eV": {"r²SCAN+rVV10": 0.95}, "deepest_minimum_over_an_adatom_on_the_perfect_sheet_eV": {"r²SCAN+rVV10": -3.12, "HSE06+rVV10": -2.91, "rev-vdW-DF2": -3.1, "RPBE": -2.69}}, "agreement": {"binding_energy": "The 4 functionals span 1.11 eV (28% of r²SCAN+rVV10's value), and agree on the sign."}, "landing_from_above": {"height_A": 0.0, "nearest_neighbours_A": {"C": [1.8, 1.8]}, "guest_hirshfeld_moment_muB": 1.2, "guest_bader_charge_e": 0.79, "sheet_bonds_opened": ["C–C from 1.74 to 2.51 Å"], "largest_move_of_a_sheet_atom_A": 0.39, "cell_moment_muB": {"r²SCAN+rVV10": 1.0, "HSE06+rVV10": 1.0, "rev-vdW-DF2": 0.85, "RPBE": 0.95}, "work_function_of_the_upper_face_eV": 4.48}, "structures": {"about": "Cartesian positions in Å, from r²SCAN+rVV10, of the guest and of 24 of the sheet's atoms about its way.", "cell": [[14.728, 0.0, 0.0], [-7.364, 12.755, 0.0], [0.0, 0.0, 14.0]], "empty": ["C -0.87 2.08 0.00", "C -1.16 3.49 0.00", "C 1.37 -1.79 0.00", "C 2.44 -2.75 0.00", "C 2.23 -0.29 0.00", "C 3.61 -0.74 0.00", "C 0.87 2.08 0.00", "C 2.08 1.20 0.00", "C 0.00 4.28 0.00", "C 1.16 3.49 0.00", "C 3.71 -2.14 0.00", "C 3.50 2.02 0.00", "C -4.84 -0.02 0.00", "C -3.61 -0.74 0.00", "C -4.80 1.39 0.00", "C -2.44 -4.19 0.00", "C -3.71 -2.14 0.00", "C -2.44 -2.76 0.00", "C -2.24 -0.28 0.00", "C -3.50 2.02 0.00", "C -2.09 1.21 0.00", "C 0.00 -4.04 0.00", "C -1.37 -1.79 0.00", "C 0.00 -2.41 0.00"], "landing_from_above": ["Co -0.68 -0.36 0.00", "C -1.05 2.17 0.00", "C -1.20 3.56 0.00", "C 1.39 -1.94 0.00", "C 2.50 -2.81 0.00", "C 2.26 -0.29 0.00", "C 3.61 -0.77 0.00", "C 0.94 2.08 0.00", "C 2.11 1.20 0.00", "C 0.00 4.30 0.00", "C 1.15 3.50 0.00", "C 3.74 -2.16 0.00", "C 3.50 2.01 0.00", "C -4.88 0.03 0.00", "C -3.63 -0.66 -0.01", "C -4.88 1.44 0.00", "C -2.41 -4.23 0.00", "C -3.63 -2.09 0.00", "C -2.38 -2.80 0.00", "C -2.42 0.06 -0.01", "C -3.63 2.16 0.00", "C -2.35 1.46 0.00", "C 0.06 -4.19 0.00", "C -1.15 -2.10 0.01", "C 0.11 -2.72 0.00"]}, "run_times": ["relaxation with r²SCAN+rVV10 in our DFT code (2 atoms): 4 s on 8 vCPUs (AMD EPYC).", "starting structures, relaxed by the learned potential PET-MAD-S 1.6 (68 atoms): 57 s on 4 vCPUs (AMD EPYC).", "r²SCAN+rVV10 relaxations in our DFT code, with searches for lower electronic states, 23 runs (68 to 69 atoms): 73 to 362 s each on 16 vCPUs (AMD EPYC, Intel Xeon).", "a search for resting places and paths, by the learned potential PET-MAD-S 1.6 (69 atoms): 95 s on 8 vCPUs (Intel Xeon).", "single points in our DFT code, with searches for lower electronic states, by r²SCAN+rVV10, rev-vdW-DF2, RPBE, 3 runs (1 to 69 atoms): 174 to 424 s each on 16 vCPUs (AMD EPYC).", "HSE06+rVV10 single point in our DFT code, started from r²SCAN+rVV10's, with searches for lower electronic states, 3 runs (1 to 69 atoms): 33 to 57 s each on one H200.", "r²SCAN+rVV10 relaxation of the solid metal in our DFT code (2 atoms): 12 s on 8 vCPUs (AMD EPYC)."]}